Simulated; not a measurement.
{"film": "amorphous Ga–Zn oxide (Ga:Zn = 5:1)", "defect": "one added H", "method": "Plane-wave PAW DFT in VASP 6.6.1, with the potentials In_d, Ga_d_GW, Zn, O and H, at 450 eV, in a periodic amorphous cell of about 72 metal atoms, made self-consistent at the one k-point (¼, ¼, ¼). Each run begins with a rough one in PBEsol, which in a charged cell gives a BRMIX warning, as it starts from neutral atoms. Every run is a single point at a structure that r²SCAN relaxed in our DFT code, in a cell that a learned potential had quenched. A defect's structure is a minimum from a search about one site. It needn't be the lowest there, nor its charge the stable one. The cell has one defect for about 100 O, and a uniform background cancels any charge. Its O are matched to the perfect film's by the least movement, which also names any vacant site, and a distance from the defect is from the nearest of that site and its H. The O K edge is the absorption of X-rays by one O's 1s electron, in the dipole approximation, as the mean of three polarisations. The cell is made self-consistent, without spin, with a whole 1s electron or half of one taken from that O and from the cell, in the meta-GGA r²SCAN or LAK. With that density held, the empty levels are found at four special k-points. A line's energy is its level, plus the cost in total energy of the whole hole in the same functional, plus one constant for each method, which puts crystalline ZnO's highest peak at 537.6 eV, the median of seven published spectra, which span 1.1 eV. Lines are Gaussians, 1 eV wide at half height, and there are no vibrations or excitations of a second electron. Everything is for 528 to 548 eV. The edge is where the cross-section first reaches 0.25 Mb, the mean energy is weighted by it, and a peak is a maximum that stands out by 3% of the highest. An initial-state shift is the depth of r²SCAN's 1s level with no hole, less the mean in the perfect cell. For that, the levels of the half of the atoms that lie furthest from the defect are aligned with the perfect cell's. The O is the hydroxyl's, or at a vacancy the one within 4 Å whose level the vacancy changes most, up or down. It's compared with the O at the same site of the perfect film. A film's spectrum would be the mean over all its O. The initial-state shifts aren't corrected for the charged defect's periodic images or background. In, Ga and Zn count as bonded to O within 2.65, 2.35 and 2.5 Å, and to H within 2.45, 2.2 and 2.25, and H to O within 1.3.", "film's_making": "The film is modelled by 8 cubic, periodic and stoichiometric cells of 174 atoms, with no surface and no hydrogen of their own. A learned potential cooled each from a melt, at 10 K/ps from 1,900 to 700 K, at no pressure. r²SCAN relaxed the cells to zero pressure, though a cube keeps a shear stress of about 1 GPa, and aged them: it put a vacancy (neutral, and +2) or a proton at each O, or a hydride beside each metal atom, relaxed, undid that and relaxed again, and kept any form that was over 0.04 eV lower with no O–O or metal–metal bond. A wider search can still find lower ones. A sputtered or ALD film isn't made so, and its structure may differ.", "known_errors": "At three sites in r²SCAN with a whole hole, a 3×3×3 mesh in place of the four k-points changed the cross-section by 1% on average, and moved the edge and peaks by at most 0.1 eV, though a faint peak can come or go. No larger cell was tried, and no second code has repeated a spectrum.", "lab_check": "Six measured peaks of crystalline β-Ga₂O₃, In₂O₃ and Mg(OH)₂ were compared with our nearest ones. On the scale that we had fixed beforehand, from the highest peaks of ZnO and MgO, r²SCAN's with a whole hole were 1.0 eV off on average, or 30% of the peaks' spacing, which misses our bar of 15%. That matched different peaks of MgO, so after seeing the spectra we set the scale here on ZnO alone. On it the miss is 0.5 eV (15%) with a whole hole in either functional, which is no fresh test. Half a hole does as well on the oxides, but gives no separate first peak in the hydroxide. The heights weren't checked, and we found no measured spectrum of a film like these or of a defect.", "series": "O K edges: added H atoms in amorphous Ga–Zn oxide (Ga:Zn = 5:1)", "cell": {"name": "cell 4, site 147", "atoms_with_no_defect": "Ga60 Zn12 O102", "side_Å": 12.78, "film's_density_g/cm³": 5.2}, "charge": "+1", "hydrogen_is": "a hydroxyl", "atoms_within_4_Å_of_the_defect_or_described_below,_by_their_numbers_in_this_cell,_xyz_in_Å": "H 174: 0.00 0.00 0.00; O 137: -0.20 0.97 0.07; O 156: 0.22 -1.72 0.45; O 111: 1.64 -0.07 -1.74; Ga 50: 1.04 1.66 1.41; Ga 49: -2.04 1.25 -0.42; Ga 9: 0.16 -1.12 2.15; O 141: -2.40 -0.66 -0.27; Ga 39: -1.30 -2.11 -0.52; O 113: 1.59 0.13 2.23; Ga 34: 1.52 1.81 -1.61; Zn 61: 2.57 -1.39 -0.70; O 147: -1.29 -0.05 2.72; O 171: 1.91 2.55 0.09; O 117: -0.59 -2.24 -2.24; Ga 3: 0.69 -1.09 -2.97; O 151: -2.31 0.96 -2.23; O 138: -1.86 3.15 -0.36; O 145: 0.20 2.50 -2.75; O 104: 0.22 2.62 2.73; O 112: -3.52 1.14 1.00", "about_this_form": ["A wider search in r²SCAN has since found a lower form at this site and charge."], "O": "atom 137", "is": "a hydroxyl's O", "neighbours_(and_how_many_O_each_metal_has)": "Ga at 1.92 Å (5 O), Ga at 1.95 Å (4 O); H at 0.989 Å", "from_the_defect_Å": 0.99, "in_the_perfect_film": "Ga at 1.85 Å (5 O), Ga at 1.87 Å (4 O), Ga at 2.06 Å (5 O)", "moved_from_there_Å": 0.31, "initial-state_shift_in_r²SCAN_eV": 1.12, "of_which_the_change_from_the_perfect_film_eV": 1.37, "absorption_in_the_perfect_film": {"cross-section_in_Mb_at_every_0.5_eV_from_528_eV": {"r²SCAN, whole hole": "0.00 0.00 0.00 0.00 0.00 0.00 0.01 0.03 0.09 0.25 0.54 0.88 1.13 1.12 0.84 0.66 0.68 0.78 0.80 0.83 0.82 0.79 0.72 0.67 0.63 0.59 0.58 0.60 0.51 0.41 0.42 0.49 0.52 0.47 0.40 0.36 0.35 0.34 0.33 0.33 0.34", "r²SCAN, half a hole": "0.00 0.00 0.00 0.00 0.00 0.00 0.02 0.05 0.12 0.25 0.42 0.65 0.95 1.07 0.90 0.75 0.78 0.82 0.89 0.95 0.97 0.99 0.91 0.80 0.74 0.77 0.86 0.79 0.60 0.53 0.56 0.61 0.64 0.58 0.50 0.45 0.43 0.41 0.38 0.39 0.41", "LAK, whole hole": "0.00 0.00 0.00 0.00 0.00 0.00 0.01 0.04 0.11 0.27 0.55 0.86 1.08 1.09 0.83 0.67 0.69 0.77 0.75 0.76 0.77 0.77 0.71 0.65 0.62 0.56 0.54 0.56 0.50 0.41 0.42 0.49 0.51 0.46 0.39 0.35 0.35 0.34 0.32 0.31 0.33"}, "peaks_in_eV_(and_Mb)": {"r²SCAN, whole hole": "534.2 (1.16), 537.6 (0.83), 543.9 (0.52)", "r²SCAN, half a hole": "534.4 (1.08), 538.4 (1.00), 541.1 (0.87), 543.9 (0.64)", "LAK, whole hole": "534.2 (1.13), 538.4 (0.77), 543.8 (0.51)"}, "edge_eV": {"r²SCAN, whole hole": 532.5, "r²SCAN, half a hole": 532.51, "LAK, whole hole": 532.46}, "mean_energy_eV": {"r²SCAN, whole hole": 538.91, "r²SCAN, half a hole": 539.34, "LAK, whole hole": 538.89}}, "absorption_with_the_defect": {"cross-section_in_Mb_at_every_0.5_eV_from_528_eV": {"r²SCAN, whole hole": "0.00 0.00 0.00 0.00 0.00 0.00 0.00 0.00 0.00 0.00 0.00 0.02 0.09 0.28 0.58 0.82 0.98 1.01 1.07 1.24 1.47 1.64 1.46 1.26 1.08 0.87 0.67 0.53 0.45 0.41 0.41 0.41 0.41 0.38 0.34 0.32 0.32 0.30 0.27 0.29 0.32", "r²SCAN, half a hole": "0.00 0.00 0.00 0.00 0.00 0.00 0.00 0.00 0.00 0.00 0.01 0.05 0.13 0.26 0.41 0.56 0.67 0.64 0.62 0.75 1.01 1.28 1.43 1.59 1.78 1.66 1.27 0.94 0.78 0.67 0.59 0.55 0.56 0.53 0.49 0.45 0.40 0.35 0.34 0.37 0.38", "LAK, whole hole": "0.00 0.00 0.00 0.00 0.00 0.00 0.00 0.00 0.00 0.00 0.00 0.02 0.08 0.24 0.51 0.75 0.94 1.05 1.14 1.27 1.43 1.55 1.39 1.20 1.07 0.87 0.71 0.56 0.46 0.40 0.39 0.40 0.40 0.38 0.34 0.32 0.32 0.30 0.27 0.28 0.31"}, "peaks_in_eV_(and_Mb)": {"r²SCAN, whole hole": "538.5 (1.64)", "r²SCAN, half a hole": "536.1 (0.68), 540.1 (1.79)", "LAK, whole hole": "538.5 (1.55)"}, "edge_eV": {"r²SCAN, whole hole": 534.43, "r²SCAN, half a hole": 534.45, "LAK, whole hole": 534.51}, "mean_energy_eV": {"r²SCAN, whole hole": 539.62, "r²SCAN, half a hole": 540.44, "LAK, whole hole": 539.66}}, "change_from_the_perfect_film_eV": {"edge": {"r²SCAN, whole hole": 1.93, "r²SCAN, half a hole": 1.94, "LAK, whole hole": 2.05}, "mean energy": {"r²SCAN, whole hole": 0.71, "r²SCAN, half a hole": 1.1, "LAK, whole hole": 0.77}}, "run_times": ["r²SCAN ground state, with core levels and field gradients, in VASP, 2 runs (174 to 175 atoms): 527 to 668 s each on 16 vCPUs (AMD EPYC, Intel Xeon).", "r²SCAN single point with a core hole, and its absorption at that density, in VASP, 2 runs (174 to 175 atoms): 1,990 to 3,032 s each on 16 vCPUs (AMD EPYC).", "r²SCAN single point with half a core hole, and its absorption at that density, in VASP, 2 runs (174 to 175 atoms): 2,196 to 3,074 s each on 16 vCPUs (AMD EPYC).", "LAK single point with a core hole, and its absorption at that density, in VASP, 2 runs (174 to 175 atoms): 2,696 to 3,714 s each on 16 vCPUs (AMD EPYC).", "LAK ground state, with core levels and field gradients, in VASP, 2 runs (174 to 175 atoms): 722 to 899 s each on 16 vCPUs (AMD EPYC)."]}